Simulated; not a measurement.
{"film": "amorphous CaMgSi₂O₆", "guest": "Re", "method": "Plane-wave PAW DFT in our DFT code, at Γ, in fixed periodic cells with one added atom of the guest. Many starts were proposed by a learned potential, and r²SCAN found every structure here, with a cutoff of 330 eV, coarse grids and a held total spin. Energies are single points at those structures, with a free spin and the program's search for lower electronic states, in r²SCAN, r²SCAN+rVV10 and PBEsol at 570 eV, and in HSE06 and DD-PBE0 at 510 eV. (The cutoffs are smooth, and the program's warnings quote their upper ends, 10% higher.) Another method may prefer another site, spin or path than r²SCAN's. DD-PBE0 is PBE0 with 1/ε∞ of exact exchange, here 0.38. A full shell with a wide gap was tested for a magnetic state only in r²SCAN. There is no spin–orbit coupling, and no thermal or zero-point term. A cell's highest filled and lowest empty Kohn–Sham levels are given where they lie at the guest, shifted for its images, which can put them outside the gap.", "cells": "The film is modelled by 6 periodic cells, with no surface, which were chosen from 8 for a low energy, a wide gap and few dangling bonds. First the learned potential PET-MAD-S 1.6 quenched them from the melt at a median rate of about 70 K/ps, with springs to keep hot anions from pairing. r²SCAN, in an earlier build of our DFT code, then aged each by keeping whichever of over 100 local disturbances lowered it, and r²SCAN+rVV10 relaxed it to zero stress. This record uses 2 of them.", "check_against_measurements": "We found no measured energy of solution or charge level to check these against. Ten ions' bonds in silica, two silicate glasses and As₂Se₃ were a mean of 3.7% from those in X-ray absorption, and mostly too long, which missed our mark of 3%. The measured ions have compensating charges nearby, which these lack, and six are in a glass of another composition.", "known_errors": "Cells scatter by a median 0.14 eV, and in 10 trials another seed's first search moved the stablest energy by a mean of 0.15 eV (each about 6% of a typical one), and at worst by 0.65 eV. In cells four times as large, 9 energies at charge +1 moved by a mean of 0.02 eV (about 1%), 16 at +2 by 0.10 eV (2%), and 10 at higher charges by 0.25 eV (5%), and at worst by 0.53 eV. About a tenth of charged sites have a potential that is centred away from the guest, and can be further off. VASP's r²SCAN, at the same structures, differed from 21 energies of solution by a mean of 0.04 eV (1.5%). A search twice as hard found a site over 0.1 eV lower for 16 of 81 charges, and ended that much higher for 3. Real films have rarer and deeper sites, and other defects, than a few small cells do, and their density may differ.", "film_alone": {"atoms_in_a_cell": {"Ca": 11, "Mg": 11, "O": 66, "Si": 22}, "density_g_per_cm3": 2.88, "r²SCAN_permittivity_at_Γ_as_a_median_of_three_cells": {"static": 7.91, "optical": 2.63}, "gap_at_Γ_eV": {"r²SCAN": 4.8, "r²SCAN+rVV10": 4.7, "PBEsol": 4.13, "HSE06": 5.9, "DD-PBE0": 7.95}}, "definitions": "An energy of solution is that of moving one atom from its own crystal (hcp Re, relaxed in each semilocal method on a dense mesh), or from the vacuum, to the lowest site found in a cell. Any electrons go to or from the middle of that method's gap. A real contact sets another Fermi level, and each eV higher adds the charge × 1 eV, so a negative energy needn't mean that the metal dissolves. A charge is the whole cell's, and needn't be the guest's oxidation state. Its images are corrected by Kumagai and Oba's scheme. Charges from 0 to +4 were tried. A learned potential relaxed over 100 starts in a cell, in its voids and its bonds, and at each charge r²SCAN relaxed the lowest few and some others. In cell 1 r²SCAN also started from low sites found there for V, Sn and Bi. In cell 2 r²SCAN also started from low sites found there for Pt and Ta. The guest replaces no atom, so a slow reaction with the film could end lower. A charge has values only if r²SCAN leaves no loose electron, hole or spin in the film in at least half of the cells, though the film's own bonds may take up or give a pair of electrons. A level under 0 or over the gap lies in a band. Two of the film's atoms count as bonded up to 0.33 Å over their covalent radii's sum, unless both are Si, Ge, B or P and they share two or more N, O or C neighbours. A bond is listed as broken or made only if their distance also changes by over 0.5 Å, and a metal's contacts with metals, Si or Ge aren't listed.", "stablest_charge_at_mid-gap": {"r²SCAN": "+2", "r²SCAN+rVV10": "+2", "PBEsol": "+2", "HSE06": "+3", "DD-PBE0": "+3"}, "its_mean_energy_of_solution_eV": {"from_its_crystal": {"r²SCAN": 3.75, "r²SCAN+rVV10": 3.6, "PBEsol": 4.12}, "from_the_free_atom": {"r²SCAN": -3.75, "r²SCAN+rVV10": -4.36, "PBEsol": -4.67, "HSE06": -3.97, "DD-PBE0": -4.59}}, "references'_moments_μB": {"the_free_atom": 5.0}, "mean_charge_levels_over_the_valence_edge_eV": {"r²SCAN": {"+4/+3": 1.87, "+3/+2": 2.31, "+2/+1": 2.75, "+1/0": 3.16}, "r²SCAN+rVV10": {"+4/+3": 1.87, "+3/+2": 2.28, "+2/+1": 2.76, "+1/0": 3.15}, "PBEsol": {"+4/+3": 1.74, "+3/+2": 1.92, "+2/+1": 2.22, "+1/0": 2.7}, "HSE06": {"+4/+3": 2.64, "+3/+2": 3.3, "+2/+1": 3.61, "+1/0": 4.02}, "DD-PBE0": {"+4/+3": 3.78, "+3/+2": 4.64, "+2/+1": 4.94, "+1/0": 5.35}}, "methods_agree_on": {"the_stablest_charge": false, "the_sign_from_its_crystal": true, "the_sign_from_the_free_atom": true}, "by_charge": {"0": {"mean_from_its_crystal_eV": {"r²SCAN": 4.86, "r²SCAN+rVV10": 4.8, "PBEsol": 4.92}, "mean_from_the_free_atom_eV": {"r²SCAN": -2.64, "r²SCAN+rVV10": -3.16, "PBEsol": -3.87, "HSE06": -1.9, "DD-PBE0": -1.59}, "r²SCAN_lowest_sites": {"cell 1": {"from_its_crystal_eV": 5.17, "film's_bonds_changed": {"broken": {"Ca–O": 10, "Mg–O": 4, "Si–O": 1}, "made": {"Ca–O": 4, "Mg–O": 4}}, "neighbours_Å": "O 1.78, O 2.07, Si 2.35, O 2.59, Mg 2.70", "guest's_Bader_charge_e": 0.41, "cell's_moment_μB": 1.0, "guest's_Hirshfeld_moment_μB": 0.74, "highest_filled_level": {"over_the_film's_valence_edge_eV": 2.77, "share_on_the_guest": 0.61}, "lowest_empty_level": {"over_the_film's_valence_edge_eV": 4.38, "share_on_the_guest": 0.55}, "atoms_within_3.6_Å_of_the_guest_xyz": "O 1.73 0.13 -0.39; O -1.22 1.65 0.25; Si 0.14 -2.30 0.47; O -2.34 -1.11 0.02; Mg -0.28 0.49 2.64; O -0.85 -1.34 -2.54; Si -2.17 -1.48 1.59; O -2.09 1.09 -2.16; Si -2.49 1.87 -0.77; Si -1.04 0.23 -3.09; O 0.46 0.89 -3.11; O -0.97 -2.60 1.77; O 1.65 -2.74 0.98; O -2.18 -0.25 2.59; Ca 0.36 3.21 1.28; Ca 2.37 -0.47 -2.61; O 1.66 1.89 2.51"}, "cell 2": {"from_its_crystal_eV": 4.55, "film's_bonds_changed": {"broken": {"Ca–O": 17, "Mg–O": 14, "Si–O": 10}, "made": {"Ca–O": 18, "Mg–O": 18, "Si–O": 8}}, "neighbours_Å": "O 2.06, O 2.07, O 2.08, Si 2.24, O 2.24, O 2.37", "guest's_Bader_charge_e": 0.88, "cell's_moment_μB": 1.0, "guest's_Hirshfeld_moment_μB": 0.86, "highest_filled_level": {"over_the_film's_valence_edge_eV": 3.35, "share_on_the_guest": 0.58}, "atoms_within_3.6_Å_of_the_guest_xyz": "O 1.01 -1.35 1.18; O -0.57 0.84 1.80; O -0.10 1.72 -1.16; Si -1.82 -1.09 -0.73; O 1.52 -0.77 -1.45; O 2.05 1.07 0.49; Mg 0.59 0.57 -2.78; Mg 2.88 -0.84 0.47; Si 0.43 -1.92 2.58; O -1.64 -2.18 -2.03; Ca 1.67 1.16 2.75; O -2.86 -1.88 0.35; Si -1.19 2.48 -2.11; Si 2.66 2.23 -0.43; Si 1.72 -2.15 -2.25"}}}, "+1": {"mean_from_its_crystal_eV": {"r²SCAN": 4.1, "r²SCAN+rVV10": 4.01, "PBEsol": 4.28}, "mean_from_the_free_atom_eV": {"r²SCAN": -3.41, "r²SCAN+rVV10": -3.95, "PBEsol": -4.51, "HSE06": -2.97, "DD-PBE0": -2.96}, "r²SCAN_lowest_sites": {"cell 1": {"from_its_crystal_eV": 4.68, "charge_correction_in_that_eV": 0.29, "film's_bonds_changed": {"broken": {"Ca–O": 11, "Mg–O": 5, "Si–O": 1}, "made": {"Ca–O": 4, "Mg–O": 4}}, "neighbours_Å": "O 1.78, O 2.03, Si 2.39, O 2.46, O 2.65, Mg 2.88", "guest's_Bader_charge_e": 0.85, "cell's_moment_μB": 2.0, "guest's_Hirshfeld_moment_μB": 1.54, "highest_filled_level": {"over_the_film's_valence_edge_eV": 1.63, "share_on_the_guest": 0.61}, "lowest_empty_level": {"over_the_film's_valence_edge_eV": 3.22, "share_on_the_guest": 0.65}, "atoms_within_3.6_Å_of_the_guest_xyz": "O 1.74 0.09 -0.36; O -1.12 1.64 0.44; Si 0.21 -2.29 0.64; O -2.23 -1.04 0.17; O -0.67 -1.20 -2.27; Mg -0.19 0.58 2.82; O -2.01 1.15 -1.97; Si -2.10 -1.40 1.75; Si -0.94 0.34 -2.92; Si -2.41 1.92 -0.58; O 0.54 1.02 -2.96; O -0.87 -2.49 1.95; O 1.72 -2.67 1.13; O 1.56 1.76 2.48; O -2.05 -0.16 2.73; Ca 2.50 -0.44 -2.54"}, "cell 2": {"from_its_crystal_eV": 3.52, "charge_correction_in_that_eV": 0.15, "film's_bonds_changed": {"broken": {"Ca–O": 17, "Mg–O": 13, "Si–O": 10}, "made": {"Ca–O": 18, "Mg–O": 18, "Si–O": 8}}, "neighbours_Å": "O 2.00, O 2.02, O 2.04, O 2.20, O 2.31, Si 2.35", "guest's_Bader_charge_e": 1.38, "cell's_moment_μB": 2.0, "guest's_Hirshfeld_moment_μB": 1.55, "highest_filled_level": {"over_the_film's_valence_edge_eV": 2.46, "share_on_the_guest": 0.63}, "lowest_empty_level": {"over_the_film's_valence_edge_eV": 3.48, "share_on_the_guest": 0.6}, "atoms_within_3.6_Å_of_the_guest_xyz": "O 0.97 -1.31 1.16; O -0.19 1.63 -1.17; O -0.74 0.67 1.78; O 1.44 -0.69 -1.51; O 1.99 1.09 0.46; Si -1.92 -1.07 -0.82; Mg 0.66 0.73 -2.83; Mg 2.90 -0.81 0.46; Si 0.40 -1.90 2.58; O -2.84 -1.79 0.36; O -1.69 -2.15 -2.08; Ca 1.68 1.19 2.75; Si 2.61 2.26 -0.46; Si -1.21 2.50 -2.11; Si 1.68 -2.09 -2.29"}}}, "+2": {"mean_from_its_crystal_eV": {"r²SCAN": 3.75, "r²SCAN+rVV10": 3.6, "PBEsol": 4.12}, "mean_from_the_free_atom_eV": {"r²SCAN": -3.75, "r²SCAN+rVV10": -4.36, "PBEsol": -4.67, "HSE06": -3.62, "DD-PBE0": -3.93}, "r²SCAN_lowest_sites": {"cell 1": {"from_its_crystal_eV": 4.04, "charge_correction_in_that_eV": 0.66, "film's_bonds_changed": {"broken": {"Ca–O": 7, "Mg–O": 2}, "made": {"Ca–O": 7, "Mg–O": 1}}, "neighbours_Å": "O 2.03, O 2.04, O 2.04, O 2.09, Ca 3.64", "guest's_Bader_charge_e": 1.23, "cell's_moment_μB": 3.0, "guest's_Hirshfeld_moment_μB": 2.4, "highest_filled_level": {"over_the_film's_valence_edge_eV": 1.64, "share_on_the_guest": 0.62}, "lowest_empty_level": {"over_the_film's_valence_edge_eV": 3.49, "share_on_the_guest": 0.66}, "atoms_within_3.6_Å_of_the_guest_xyz": "O 1.87 -0.53 0.58; O 0.68 1.91 -0.24; O -0.75 -1.84 0.43; O -1.99 0.59 0.27; Mg -1.30 -0.93 2.44; O 0.54 0.08 2.90; Si 1.91 -0.48 2.26; Ca -1.12 2.16 1.88; Ca 0.46 1.60 -2.71; O -0.42 -0.43 -3.33; Si -3.30 0.53 -0.73; Si -0.64 -3.46 0.44; O -2.85 -0.24 -2.10"}, "cell 2": {"from_its_crystal_eV": 3.46, "charge_correction_in_that_eV": 0.72, "film's_bonds_changed": {"broken": {"Ca–O": 17, "Mg–O": 14, "Si–O": 10}, "made": {"Ca–O": 18, "Mg–O": 17, "Si–O": 8}}, "neighbours_Å": "O 1.97, O 1.97, O 1.98, O 2.11, O 2.23, Si 2.48", "guest's_Bader_charge_e": 1.83, "cell's_moment_μB": 3.0, "guest's_Hirshfeld_moment_μB": 2.25, "highest_filled_level": {"over_the_film's_valence_edge_eV": 0.77, "share_on_the_guest": 0.57}, "lowest_empty_level": {"over_the_film's_valence_edge_eV": 2.42, "share_on_the_guest": 0.63}, "atoms_within_3.6_Å_of_the_guest_xyz": "O -0.81 0.67 1.66; O 0.92 -1.36 1.09; O -0.30 1.59 -1.15; O 1.27 -0.68 -1.54; O 1.92 1.05 0.44; Si -2.03 -1.12 -0.87; Mg 0.58 0.78 -2.88; Mg 2.95 -0.85 0.49; Si 0.35 -1.92 2.54; Si 2.54 2.23 -0.47; O -2.89 -1.80 0.33; O -1.66 -2.17 -2.08; Ca 1.73 1.21 2.77; Si 1.60 -2.08 -2.30; Si -1.28 2.50 -2.09; O -1.17 -2.34 2.46"}}}, "+3": {"mean_from_its_crystal_eV": {"r²SCAN": 3.84, "r²SCAN+rVV10": 3.68, "PBEsol": 4.26}, "mean_from_the_free_atom_eV": {"r²SCAN": -3.66, "r²SCAN+rVV10": -4.28, "PBEsol": -4.52, "HSE06": -3.97, "DD-PBE0": -4.59}, "r²SCAN_lowest_sites": {"cell 1": {"from_its_crystal_eV": 3.8, "charge_correction_in_that_eV": 1.43, "film's_bonds_changed": {"broken": {"Ca–O": 8, "Mg–O": 2}, "made": {"Ca–O": 5, "Mg–O": 1}}, "neighbours_Å": "O 2.04, O 2.05, O 2.12, O 2.13, O 2.23, O 2.23", "guest's_Bader_charge_e": 1.78, "cell's_moment_μB": 2.0, "guest's_Hirshfeld_moment_μB": 1.58, "highest_filled_level": {"over_the_film's_valence_edge_eV": 1.83, "share_on_the_guest": 0.68}, "lowest_empty_level": {"over_the_film's_valence_edge_eV": 3.14, "share_on_the_guest": 0.66}, "atoms_within_3.6_Å_of_the_guest_xyz": "O -0.79 -1.80 0.53; O 0.69 1.92 -0.22; O 0.38 0.26 2.07; O 1.99 -0.66 0.35; O -0.41 -0.23 -2.18; O -2.08 0.53 0.60; Si 1.95 -0.29 1.98; Mg -1.49 -0.77 2.40; Ca -1.10 2.23 1.87; Ca 1.53 -1.64 -2.40; Si -1.86 -0.91 -2.64; Si -3.40 0.57 -0.40; Ca 0.79 2.10 -2.66; Si -0.58 -3.39 0.71; O -3.05 -0.28 -1.74"}, "cell 2": {"from_its_crystal_eV": 3.89, "charge_correction_in_that_eV": 1.13, "film's_bonds_changed": {"broken": {"Ca–O": 13, "Mg–O": 8, "Si–O": 4}, "made": {"Ca–O": 14, "Mg–O": 13, "Si–O": 3}}, "neighbours_Å": "O 1.99, O 2.04, O 2.12, O 2.13, O 2.62, O 2.65", "guest's_Bader_charge_e": 1.84, "cell's_moment_μB": 4.0, "guest's_Hirshfeld_moment_μB": 3.21, "highest_filled_level": {"over_the_film's_valence_edge_eV": 0.7, "share_on_the_guest": 0.6}, "lowest_empty_level": {"over_the_film's_valence_edge_eV": 3.02, "share_on_the_guest": 0.62}, "atoms_within_3.6_Å_of_the_guest_xyz": "O 1.77 -0.71 -0.58; O -0.86 -1.55 1.00; O 0.57 1.61 -1.26; O -1.94 0.59 0.68; O -1.69 -0.50 -1.95; O 1.62 1.80 1.08; Si -2.40 -0.95 1.07; Si 1.77 2.36 -0.40; Mg -1.09 2.68 -1.46; Si 2.28 -0.95 -2.13; Mg -1.76 2.15 1.81; O 2.05 -1.72 2.09; O -0.89 3.27 0.38; O -0.26 1.70 2.99; O 1.41 -0.15 -3.24; Ca 3.35 0.36 1.15; Si -2.56 -1.90 -1.65"}}}, "+4": {"mean_from_its_crystal_eV": {"r²SCAN": 4.38, "r²SCAN+rVV10": 4.16, "PBEsol": 4.59}, "mean_from_the_free_atom_eV": {"r²SCAN": -3.13, "r²SCAN+rVV10": -3.8, "PBEsol": -4.2, "HSE06": -3.66, "DD-PBE0": -4.4}, "r²SCAN_lowest_sites": {"cell 1": {"from_its_crystal_eV": 4.16, "charge_correction_in_that_eV": 2.7, "film's_bonds_changed": {"broken": {"Ca–O": 9, "Mg–O": 2}, "made": {"Ca–O": 7, "Mg–O": 1}}, "neighbours_Å": "O 2.01, O 2.03, O 2.04, O 2.05, O 2.09, O 2.10", "guest's_Bader_charge_e": 2.29, "cell's_moment_μB": 3.0, "guest's_Hirshfeld_moment_μB": 2.28, "highest_filled_level": {"over_the_film's_valence_edge_eV": -0.0, "share_on_the_guest": 0.55}, "lowest_empty_level": {"over_the_film's_valence_edge_eV": 2.08, "share_on_the_guest": 0.67}, "atoms_within_3.6_Å_of_the_guest_xyz": "O -0.76 -1.79 0.50; O 0.69 1.90 -0.19; O 1.91 -0.67 0.31; O -0.27 -0.38 -2.00; O 0.37 0.27 2.04; O -1.93 0.59 0.58; Si 1.95 -0.27 1.95; Mg -1.43 -0.80 2.46; Ca -1.11 2.31 1.99; Si -1.75 -0.98 -2.58; Si -3.30 0.58 -0.41; O -2.92 -0.31 -1.70; Si -0.51 -3.39 0.70; Ca 1.71 -1.79 -2.61"}, "cell 2": {"from_its_crystal_eV": 4.6, "charge_correction_in_that_eV": 2.32, "film's_bonds_changed": {"broken": {"Ca–O": 13, "Mg–O": 7, "Si–O": 4}, "made": {"Ca–O": 13, "Mg–O": 12, "Si–O": 3}}, "neighbours_Å": "O 1.97, O 2.02, O 2.09, O 2.09, O 2.12, O 2.19", "guest's_Bader_charge_e": 2.26, "cell's_moment_μB": 3.0, "guest's_Hirshfeld_moment_μB": 2.32, "highest_filled_level": {"over_the_film's_valence_edge_eV": -0.57, "share_on_the_guest": 0.55}, "lowest_empty_level": {"over_the_film's_valence_edge_eV": 1.83, "share_on_the_guest": 0.65}, "atoms_within_3.6_Å_of_the_guest_xyz": "O 1.67 -0.89 -0.55; O -0.70 -1.56 1.07; O 0.62 1.51 -1.30; O 1.34 1.25 1.01; O -1.89 0.51 0.83; O -1.40 -0.59 -1.57; Si -2.27 -1.04 1.26; Si 1.79 2.13 -0.33; Mg -1.03 2.68 -1.27; O -0.73 3.10 0.60; Si 2.34 -1.14 -2.04; Mg -1.74 2.03 2.00; Si -2.37 -2.06 -1.41; O -0.25 1.48 3.16; O 1.48 -0.36 -3.18; O -3.11 -1.74 0.03; Si -2.01 0.33 -2.94"}}}}, "doubts": ["The cells are too small for a higher charge, which may be stabler."], "run_times": ["the guest's starting places, by geometry alone, 2 runs: 11 to 12 s each on 4 vCPUs (AMD EPYC 9755).", "relaxations with a learned potential, and not DFT, 20 runs (111 atoms): 4 to 36 s each on one shared H100.", "relaxations at each charge, in r²SCAN at the searches' cutoff, in our DFT code, 2 runs (111 atoms): 327 to 452 s each on one H100.", "relaxations at each charge, in r²SCAN at the searches' cutoff, in our DFT code, 13 runs (111 atoms): 578 to 2,865 s each on 4 vCPUs (AMD EPYC 9755).", "relaxations of the film with the guest taken out, in r²SCAN at the searches' cutoff, in our DFT code, 7 runs (110 atoms): 278 to 1,031 s each on 4 vCPUs (AMD EPYC 9755).", "single points in r²SCAN, with the search for lower states, in our DFT code, 7 runs (110 atoms): 106 to 376 s each on 8 vCPUs (AMD EPYC 9755).", "single points in r²SCAN, then r²SCAN+rVV10, then PBEsol, with the search for lower states, in our DFT code, 12 runs (110 to 111 atoms): 50 to 578 s each on 8 vCPUs (AMD EPYC, AMD EPYC 9755, Intel Xeon).", "single points in HSE06, then DD-PBE0, with the search for lower states, in our DFT code, 2 runs (110 atoms): 20 to 23 s each on one H200.", "single points in HSE06, then DD-PBE0, with the search for lower states, in our DFT code, 5 runs (111 atoms): 34 to 69 s each on one H100.", "single points in HSE06, then DD-PBE0, with the search for lower states, in our DFT code, 5 runs (111 atoms): 689 to 1,726 s each on 16 vCPUs (AMD EPYC 9755, Intel Xeon 6975P-C).", "the free atom in r²SCAN, in our DFT code (1 atoms): 25 s on 8 vCPUs (AMD EPYC).", "the free atom in r²SCAN+rVV10, in our DFT code (1 atoms): 38 s on 8 vCPUs (AMD EPYC).", "the free atom in PBEsol, in our DFT code (1 atoms): 18 s on 8 vCPUs (AMD EPYC).", "the free atom in HSE06, in our DFT code (1 atoms): 29 s on 8 vCPUs (AMD EPYC).", "the free atom in DD-PBE0, in our DFT code (1 atoms): 67 s on 8 vCPUs (AMD EPYC 9755).", "the guest's own crystal, relaxed in r²SCAN, in our DFT code (2 atoms): 18 s on 8 vCPUs (AMD EPYC).", "the guest's own crystal, relaxed in r²SCAN+rVV10, in our DFT code (2 atoms): 19 s on 8 vCPUs (AMD EPYC).", "the guest's own crystal, relaxed in PBEsol, in our DFT code (2 atoms): 13 s on 8 vCPUs (AMD EPYC)."]}